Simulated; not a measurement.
{"formula": "FePt2", "space_group": "C2/m", "property": "Bader charges", "method": {"name": "r²SCAN, with Bader's analysis of the density", "program": "our DFT code", "known_error": "In our tests on over 100 crystals, our DFT code's and VASP's mean charges of an element differed by 0.01 e in the median, and by about 0.3 e at most, in perchlorates, where our DFT code's match a calculation with all the electrons."}, "notes": ["Sites are numbered by element in the order of the structure's list, and are given only where an element's atoms differ by 0.05 e or more.", "A Bader charge is not an oxidation state: in a salt it's usually smaller, and in an alloy it also counts how the atoms share the space.", "Our own script averages the atoms' charges, and gives any maximum of the density on a bond between two like atoms of a non-metal or metalloid to those atoms.", "Electrons between the atoms, as in an electride, count as an atom's unless the density has a maximum there.", "The values leave out spin–orbit coupling.", "The remaining notes are on the crystal's structure and ground state.", "r²SCAN puts the magnetic metals Cr, Fe and Co too low in energy beside many of their compounds, so one that has been made can seem unstable, most of all where that element is among its competing phases.", "r²SCAN can give a metal moments that are too large, or that the real one lacks, and can choose the wrong order."], "caution": "The crystal's structure or ground state is in some doubt; see the notes after the results.", "values": {"mean_charges_e": {"Fe": 0.81, "Pt": -0.41}, "charges_of_unlike_sites_e": {"Pt1": -0.25, "Pt2": -0.56}, "mean_basin_volumes_Å3": {"Fe": 10.0, "Pt": 16.8}}, "structure": {"cell": {"a": 9.098, "b": 2.738, "c": 7.78, "beta": 116.09}, "sites": [["Fe", "4i", 0.1664, 0, 0.0961], ["Pt", "4i", 0.1698, 0, 0.5875], ["Pt", "4i", 0.4825, 0, 0.2208]], "relaxed_in": "r²SCAN", "starting_structure": "a calculated one from the Alexandria database"}, "ground_state": {"method": "r²SCAN", "program": "our DFT code", "energy_above_hull_meV_per_atom": 67, "magnetic_order": "ferromagnetic", "kind_of_order_is_decided_in_this_method": false}, "notes_on_the_results": {"notes": ["The remaining notes are on the crystal's structure and ground state.", "Another structure of this formula, one from Alexandria in space group I4/mmm, lies 63 meV per atom below the crystal.", "The magnetic order is undecided, since the lowest states are too close to rank with confidence."]}, "run_times": {"this_property": ["Our DFT code, r²SCAN single point with Bader charges (6 atoms, 1,152 k-points, spin-polarised): 43 s on 16 vCPUs (Intel Xeon)."]}}